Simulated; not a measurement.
{"capacitor": "A film of polar (Pca2₁) Hf₀.₅Zr₀.₅O₂ (001), 10 cation planes thick, at the polar bulk's lattice, between Mo(110) electrodes", "model": "It's a periodic stack at 0 K, which starts as one domain with abrupt, coherent interfaces, though the search may move their outermost anions. One slab of the electrode joins the film's top to the next image's bottom, which shorts the capacitor. The cell's area is 79.2 Å², each plane has 6 of the film's cations, and the electrodes are strained onto it. The alloy is one ordered arrangement, with the same composition in every layer, so its gap can differ from a random alloy's. Unless a change is named, the film starts stoichiometric, with each face ending in half of a plane of O, one for each outermost cation. Polarisation is counted from the cubic fluorite's, with every O kept between its two planes of cations.", "method": "Plane-wave PAW DFT in VASP 6.6.1 at 520 eV, with 2 irreducible k-points, Gaussian smearing of 0.15 eV and no spin. For each face the learned potential PET-MAD proposed structures, from a basin-hopping search of the registry and the outermost atoms' places, at one orientation of the electrode. Where it found several low ones, they were ranked by three DFT steps each, in a film of 6 cation planes whose middle was held as in the bulk. The whole stack's atoms and its third cell vector were then relaxed in r²SCAN+rVV10, with PET-MAD proposing the steps. Every other method is a single point on that structure. A barrier is the distance from the Fermi level to the film's band edge, extrapolated to its outermost cations along the straight line of the electrostatic potential at its middle's atoms, whose slope is the field. In a polar (001) fluorite that line is fitted with a tail from each face, which falls to 31% a plane, so its field is the one that the middle would have without the faces' distortions. r²SCAN+rVV10's edges are those of a crystal that repeats the film's middle, on a Γ-centred mesh and without spin–orbit coupling. Each other method's edges are those, moved by its difference from r²SCAN+rVV10 in the bulk. r²SCAN+rVV10, PBEsol, LDA and RPBE, whose gaps are too small, are each self-consistent in the whole stack, as is TASK, whose gap is wider. The values with HSE06's edges keep r²SCAN+rVV10's potential and Fermi level in the stack. The polarisation is the Berry phase of the crystal that repeats the middle, and the displacement field adds the electrons' response to the film's field, by PBEsol's optical permittivity. A layer's offset is null where it lacks a fifth or more of the bulk's anions. A contact is a pair within 1.2 times the sum of its covalent radii, and isn't a bond where anions lie between two metals.", "known_errors": "These ideal interfaces miss our marks against measured ones, which are rough, oxidised and full of defects. Our 52 barriers with HSE06's edges are a mean of 0.6 eV (28%) off, counting three that we couldn't calculate as wholly wrong, and their changes between electrodes 0.47 eV (94%), with 71% of signs right. In GaN the Fermi level always came out too near the valence band, by up to 1.2 eV. In our own tests, HSE06 in the whole stack differed from its edges alone by a mean of 0.15 eV, and by up to 0.7 (25%). An electrode twice as thick moved two stacks' barriers by up to 0.07 eV (3%), and Quantum ESPRESSO matched VASP's PBEsol barriers to a mean of 0.01 eV (under 1%). The barriers' changes on switching also miss our mark. Eight are a mean of 0.7 eV (130%) from measured ones, which is worse than guessing no change. SrRuO₃'s screening length on BaTiO₃ is 2.1 and 3.4 times two measured ones. An electrode twice as thick moved two stacks' changes by 0.05 eV (14 and 10%). Faces of nearly the same energy can have very different barriers, and the search can miss a lower one. Between HfO₂, Hf₀.₅Zr₀.₅O₂ and ZrO₂ on one electrode, beyond the usual shift between those films, 30% of the barriers differed by over 0.25 eV (14% of their mean), and the worst by 2.5 eV, which can reverse the change on switching. So such a difference may come from the face that was found, and not from the film or electrode.", "numerical_checks": "The relaxation took 8 DFT points, and left a largest force of 0.024 eV/Å. With the faces' tails fitted, r²SCAN+rVV10's voltage across the film, as the top's barrier less the bottom's, is -0.12 V, where a plain line gives -0.19. A single point with spin, repeated with a tighter tolerance as it hadn't settled, ended with no moment over 0.05 µB. A finer k-mesh moves PBEsol's barriers by up to 0.021 eV (0.5% of its gap), and the voltage across the film from -0.110 to -0.107 V (by 3%).", "the_film's_bulk": {"lattice": "stress-free", "atoms_in_its_cell": 12, "that_cell's_r²SCAN+rVV10_edges_A": [5.245, 5.035, 5.057], "angles_deg": [90.0, 90.0, 90.0], "gaps_eV": {"r²SCAN+rVV10": 4.59, "PBEsol": 4.03, "LDA": 3.97, "RPBE": 4.14, "TASK": 5.33, "HSE06": 5.75}, "the_polar_phase's_r²SCAN+rVV10_polarisation_across_the_film_uC_per_cm2": 54.7, "its_PBEsol_optical_permittivity": 5.22}, "the_electrodes": {"crystal": "bcc Mo", "face": "Mo(110)", "r²SCAN+rVV10_bulk_a_b_c_A": [3.14, 3.14, 3.14], "principal_strains_to_fit_the_film_percent": [2.6, 0.7], "atomic_planes": 5, "atoms_in_its_first_plane": {"Mo": 11}}, "on_switching": {"about": "The downward state is the upward one inverted. Each polarity has its own lowest interfaces, so these include any change in their bonding or registry, which a real electrode may not follow. The effective screening length is ε₀ times the barrier's change over the displacement field's, and is negative where that bonding outweighs the imperfect screening.", "either_electrode": {"electron_barrier_with_the_polarisation_pointing_away_less_towards_it_eV": {"r²SCAN+rVV10": 0.12, "PBEsol": 0.11, "LDA": 0.11, "RPBE": 0.11, "TASK": 0.12, "the_methods_agree_in_sign": "yes", "PBEsol_on_a_finer_k-mesh": 0.11}, "r²SCAN+rVV10_effective_screening_length_A": 0.01}}, "polarised_upwards": {"outcome": "It stays polar, with 98% of the bulk's polarisation across its middle.", "between_the_outermost_cation_planes_A": 22.69, "barriers_at_the_bottom_and_top_eV": {"HSE06's edges on r²SCAN+rVV10's line-up": {"for_electrons": [2.04, 1.92], "for_holes": [3.72, 3.84]}, "r²SCAN+rVV10": {"for_electrons": [1.61, 1.49], "for_holes": [2.99, 3.11]}, "PBEsol": {"for_electrons": [1.37, 1.26], "for_holes": [2.66, 2.77]}, "LDA": {"for_electrons": [1.32, 1.21], "for_holes": [2.67, 2.77]}, "RPBE": {"for_electrons": [1.43, 1.32], "for_holes": [2.72, 2.82]}, "TASK": {"for_electrons": [1.93, 1.81], "for_holes": [3.4, 3.53]}, "PBEsol_on_a_finer_k-mesh": {"for_electrons": [1.39, 1.28], "for_holes": [2.64, 2.75]}}, "upward_field_in_the_film_MV_per_cm": {"r²SCAN+rVV10": -0.5, "PBEsol": -0.5, "LDA": -0.5, "RPBE": -0.5, "TASK": -0.5}, "r²SCAN+rVV10_in_the_middle": {"upward_polarisation_of_its_structure_at_no_field_uC_per_cm2": 53.8, "upward_displacement_field_uC_per_cm2": 53.5, "strain_across_the_film_percent": 0.0}, "r²SCAN+rVV10_cation_planes_from_the_bottom": {"height_A": [0.0, 2.5, 5.04, 7.57, 10.1, 12.63, 15.16, 17.68, 20.21, 22.69], "cations'_offset_above_their_layer's_anions_A": [null, 0.27, 0.28, 0.28, 0.29, 0.29, 0.29, 0.29, 0.28, null], "that_offset_in_the_bulk_A": [0.29, 0.29, 0.29, 0.29, 0.29, 0.29, 0.29, 0.29, 0.29, 0.29], "states_at_the_Fermi_level_per_eV_and_cation": [0.097, 0.0057, 0.00031, 2.3e-05, 2e-06, 3.7e-06, 5.1e-05, 0.00069, 0.0085, 0.17], "cations'_mean_Bader_charge_e": [2.45, 2.67, 2.67, 2.67, 2.67, 2.67, 2.67, 2.67, 2.66, 2.26]}, "r²SCAN+rVV10_interfaces": {"bottom": {"outermost_cations_to_the_electrode's_first_plane_A": 2.78, "that_plane's_buckling_A": 0.27, "outermost_non-metals'_heights_beyond_those_cations_A": {"O": [1.13, 1.18, 1.21, 1.34, 1.35, 1.47]}, "contacts_from_the_film_to_the_electrode": [{"pair": "O–Mo", "per_nm2": 18.9, "shortest_and_mean_A": [2.07, 2.18]}, {"pair": "Hf–Mo", "per_nm2": 12.6, "shortest_and_mean_A": [2.93, 3.41]}, {"pair": "Zr–Mo", "per_nm2": 13.9, "shortest_and_mean_A": [2.93, 3.41]}], "Bader_charge_of_the_electrode's_nearer_half_e_per_nm2": 3.06, "outermost_non-metals'_mean_Bader_charges_e": {"O": -1.25}, "search": "PET-MAD relaxed 192 structures, and DFT tried 4. In J/m² over the chosen one they had 0.00, 0.04, 0.14, 0.15 in r²SCAN+rVV10, roughly, and 0.00, 0.05, 0.10, 0.11 on PET-MAD."}, "top": {"outermost_cations_to_the_electrode's_first_plane_A": 2.57, "that_plane's_buckling_A": 0.3, "outermost_non-metals'_heights_beyond_those_cations_A": {"O": [0.26, 0.35, 0.48, 0.84, 0.85, 1.09]}, "contacts_from_the_film_to_the_electrode": [{"pair": "O–Mo", "per_nm2": 11.4, "shortest_and_mean_A": [2.11, 2.17]}, {"pair": "Hf–Mo", "per_nm2": 13.9, "shortest_and_mean_A": [2.79, 3.27]}, {"pair": "Zr–Mo", "per_nm2": 13.9, "shortest_and_mean_A": [2.8, 3.18]}], "the_film_is_reconstructed_here": "Its atoms under the outermost cations lie up to 0.8 Å from the bulk's sites.", "Bader_charge_of_the_electrode's_nearer_half_e_per_nm2": 0.41, "outermost_non-metals'_mean_Bader_charges_e": {"O": -1.26}, "search": "PET-MAD relaxed 192 structures, and DFT tried 4. In J/m² over the chosen one they had 0.17, 0.00, 0.04, 0.03 in r²SCAN+rVV10, roughly, and -0.03, 0.00, 0.01, 0.01 on PET-MAD."}}, "r²SCAN+rVV10_structure": {"formula": "O120Hf30Zr30Mo55", "cell_A": [[5.245, 0.0, 0.0], [0.005, 15.105, 0.0], [1.449, 2.629, 36.713]], "only_these_atoms_are_printed": "those from 0.7 Å inside the outermost cations' planes to 3.7 Å outside", "atoms_x_y_z_A": "Mo 3.43 13.14 -2.93; Mo 0.69 14.67 -2.93; Mo 2.13 6.33 -2.89; Mo 3.90 10.59 -2.85; Mo 4.94 5.00 -2.83; Mo 2.45 3.51 -2.74; Mo 1.00 11.86 -2.72; Mo 1.55 9.30 -2.71; Mo 3.01 0.79 -2.70; Mo 5.21 2.11 -2.67; Mo 4.40 7.63 -2.66; O 1.36 4.96 -1.47; O 3.40 9.17 -1.35; O 4.16 3.69 -1.34; O 0.72 13.45 -1.21; O 3.32 14.31 -1.18; O 0.64 8.34 -1.13; Hf 5.07 14.99 -0.05; Zr 2.45 7.65 -0.03; Zr 2.43 12.71 -0.03; Hf 5.08 10.00 -0.01; Zr 2.58 2.54 0.02; Hf 5.13 5.00 0.09; O 0.80 1.58 0.63; O 3.41 5.99 0.68; O 3.41 11.03 0.70; Hf 0.22 12.57 22.46; Zr 2.72 0.04 22.64; Hf 0.13 2.61 22.70; Hf 0.08 7.66 22.77; Zr 2.77 4.78 22.80; Zr 2.79 9.90 22.80; O 2.04 1.92 22.96; O 4.61 0.79 23.04; O 4.10 6.17 23.18; O 1.46 6.31 23.54; O 1.66 11.44 23.54; O 1.17 14.00 23.78; Mo 2.04 2.24 25.10; Mo 4.75 0.80 25.15; Mo 0.70 10.28 25.17; Mo 1.32 7.65 25.26; Mo 1.44 4.90 25.26; Mo 3.04 11.77 25.26; Mo 4.36 3.53 25.28; Mo 3.70 8.98 25.28; Mo 4.02 6.27 25.29; Mo 2.44 14.50 25.40; Mo 0.04 13.11 25.40"}}, "run_times": ["r²SCAN+rVV10 relaxation of the film's bulk crystal in VASP (12 atoms): 974 s on 32 vCPUs (AMD EPYC).", "r²SCAN+rVV10, PBEsol, LDA, RPBE, TASK band edges of the film's bulk crystal in VASP (12 atoms): 110 s on 32 vCPUs (AMD EPYC).", "HSE06 band edges of the film's bulk crystal in VASP (12 atoms): 2,856 s on 32 vCPUs (AMD EPYC).", "r²SCAN+rVV10 Berry phases and PBEsol optical permittivity of the film's bulk crystal in VASP (12 atoms): 1,084 s on 32 vCPUs (AMD EPYC).", "r²SCAN+rVV10 relaxation of an electrode's bulk crystal in VASP (2 atoms): 164 s on 16 vCPUs (AMD EPYC).", "search for an interface's structure with the learned potential PET-MAD, 2 runs (127 atoms): 973 to 1,125 s each on 32 vCPUs (AMD EPYC).", "first relaxation of a capacitor with the learned potential PET-MAD, 8 runs (163 to 235 atoms): 22 to 30 s each on 8 vCPUs (AMD EPYC).", "r²SCAN+rVV10 relaxation of a capacitor in VASP, with steps from PET-MAD, 9 runs (163 to 235 atoms): 1,521 to 6,726 s each on 32 vCPUs (AMD EPYC, Intel Xeon).", "r²SCAN+rVV10 single point of a capacitor in VASP, with Bader charges by critic2 (235 atoms): 1,895 s on 32 vCPUs (Intel Xeon).", "PBEsol, LDA, RPBE single points of a capacitor in VASP (235 atoms): 3,294 s on 32 vCPUs (AMD EPYC).", "PBEsol single point of a capacitor in VASP (235 atoms): 2,097 s on 32 vCPUs (AMD EPYC).", "r²SCAN+rVV10 single point of a capacitor with spin in VASP (235 atoms): 4,266 s on 32 vCPUs (Intel Xeon).", "tighter r²SCAN+rVV10 single point of a capacitor with spin in VASP (235 atoms): 9,842 s on 32 vCPUs (AMD EPYC).", "TASK single point of a capacitor in VASP (235 atoms): 3,766 s on 32 vCPUs (AMD EPYC).", "r²SCAN+rVV10 band edges and Berry phase of a crystal that repeats the film's middle in VASP (12 atoms): 93 s on 32 vCPUs (AMD EPYC)."]}